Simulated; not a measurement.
{"title": "Al (adatom) + Si (top layer) → Al (top layer) + Si (adatom), on Si₀.₇₅Ge₀.₂₅(001)-2×1, strained to the lattice of Si (−1.0%), with its path", "sort": "an adatom's exchange into the top layer", "process": "epitaxy on Si₀.₇₅Ge₀.₂₅ from the vapour, or its doping, pretreatment or contamination", "equation": "Al (adatom) + Si (top layer) → Al (top layer) + Si (adatom)", "surface": "Si₀.₇₅Ge₀.₂₅(001)-2×1, strained to the lattice of Si (−1.0%): rows of dimers, eight to a cell. It is clean. Before the step it holds one adatom, in the lowest place that was found outside the top layer. The displaced atom ends wherever the lowest path that was found leaves it, which needn't be its own lowest place.", "series": [{"series": "an adatom's exchange into the top layer, as the crystal changes (dopant: Al; face: (001)-2×1; cover: none; strain: that of growth on Si)", "what_changes": "the crystal", "here": "Si₀.₇₅Ge₀.₂₅"}, {"series": "an adatom's exchange into the top layer, as the dopant changes (crystal: Si₀.₇₅Ge₀.₂₅; face: (001)-2×1; cover: none; strain: that of growth on Si)", "what_changes": "the dopant", "here": "Al"}], "method": {"slab": "The slab has 7 atomic layers, and was built, before its strain, at the weighted mean of the r²SCAN+rVV10 lattice constants of Si and Ge. Its atoms are in one fixed random arrangement, apart from the site's, and other arrangements would give other values. Its lowest two layers are held, as is the underside's ending of H. The top's reconstruction and cover were chosen, and weren't tested against others. For this record DFT relaxed all but the 64 held atoms of the slab's 145 (AlGe₂₇Si₈₅H₃₂), in a periodic cell of 15.37 by 15.37 Å at 90° (2.36 nm²) that is 22.5 Å high.", "dft": "Plane-wave PAW DFT in our DFT code, with a cutoff of 510 eV (around which the plane waves fade out), the single k-point (0.25, 0.25), Gaussian smearing of 0.02 eV and a dipole correction. Structures were converged on r²SCAN+rVV10's own forces, to 0.03 eV/Å unless a doubt says otherwise, by our optimiser, in which a learned potential only chooses the next point. Each energy is then a single point with a search for lower electronic states, magnetic ones included. The values in HSE06-D3(BJ), rev-vdW-DF2 and RPBE are such single points on r²SCAN+rVV10's structures, and not those methods' own minima or saddles. RPBE has no dispersion term, so can put a state that dispersion binds, as it does a large adsorbed molecule, far too high.", "search": "Paths were searched with the potential PET-MAD (PET-MAD-S 1.6, learned from r²SCAN without spin), with D3(BJ) added. It relaxed 32 chains of images to 4 given ends, and found 32 paths, repeats included. 4 of the lowest paths were then tried in DFT. The record gives one that runs downhill from the gas if there is one, and otherwise the lowest, preferring those without side reactions. Each saddle has a negative curvature in DFT, and was followed down on both sides. A lower path, or another reaction altogether, may exist. For the product, DFT also began from a like step's form, with this step's elements put in and relaxed on a learned potential.", "zero_point_terms": "They are harmonic, from the vibrations of 6 atoms at and around the reacting bonds, with all the others held. Each is for r²SCAN+rVV10's own states, and needn't suit a method whose value is between others.", "warnings": "The optimiser's points go through the program's interface for dynamics, which can warn of a trajectory's energy whenever the search jumps to an unrelated structure. A real change of electronic state at a given structure shows against its single point, and is then listed as a doubt."}, "known_errors": ["This sort of step hasn't been checked against measurements. Where 17 of our saddles' energies from the gas were set against experiments, mostly for small molecules on silicon and metals, r²SCAN+rVV10 was off by 0.38 eV on average (70% of their mean size), and too low in 16. On the same structures the error was 0.30 eV (55%) in rev-vdW-DF2, 0.28 eV (51%) in RPBE.", "In 94 random steps of this kind, a second search with two to four times the tries found a path more than 0.1 eV lower, or one with no barrier, in 6, where barriers averaged 1.0 eV. Six slower ones hadn't ended, and neither search can find a mechanism that wasn't among its routes.", "On our structures, mostly of non-metals, VASP's single points repeated 133 of r²SCAN+rVV10's barriers to 0.008 eV on average (1% of their mean size), and 159 reaction energies to 0.012 eV (1%). A finer k-mesh moved such values by under 0.01 eV on average (under 1%), and by 0.17 eV at most.", "Energies are electronic ones, extrapolated to no smearing, with no zero-point, thermal or entropy terms and no spin–orbit coupling. They hold for this slab and coverage, and the slab's size wasn't varied for this case."], "doubts": ["Some of these results are doubtful; see the notes after them."], "reacting_bonds": {"site_and_mechanism": "the Al adatom takes a top Si atom's place, and pushes it out onto the surface"}, "outcome": "6 saddles were found on the path.", "values": [{"quantity": "barrier", "definition": "The energy of saddle 6 less that of the surface before the step. It's the path's largest rise from a minimum to a later saddle.", "eV": {"r²SCAN+rVV10": 1.37, "HSE06-D3(BJ)": 1.25, "rev-vdW-DF2": 1.24, "RPBE": 1.29}, "agreement": "The slab's 3 methods with dispersion span 0.13 eV, or 9% of r²SCAN+rVV10's value.", "zero_point_term_to_add_eV": {"r²SCAN+rVV10": -0.02}}, {"quantity": "reverse barrier", "definition": "The energy of saddle 6 less that of the path's end. It's the largest such rise on the way back from the path's end.", "eV": {"r²SCAN+rVV10": 1.11, "HSE06-D3(BJ)": 1.02, "rev-vdW-DF2": 0.94, "RPBE": 1.01}, "agreement": "The slab's 3 methods with dispersion span 0.17 eV, or 15% of r²SCAN+rVV10's value.", "zero_point_term_to_add_eV": {"r²SCAN+rVV10": -0.02}}, {"quantity": "reaction energy", "definition": "The energy of the path's end less that of the surface before the step. It's negative where the step releases energy. The product is the minimum in which this path ends, and may not be the lowest.", "eV": {"r²SCAN+rVV10": 0.27, "HSE06-D3(BJ)": 0.24, "rev-vdW-DF2": 0.3, "RPBE": 0.28}, "agreement": "The slab's 3 methods with dispersion agree on the sign, and span 0.06 eV, or 22% of r²SCAN+rVV10's value. RPBE, without dispersion, has the same sign as r²SCAN+rVV10.", "zero_point_term_to_add_eV": {"r²SCAN+rVV10": 0.0}}, {"quantity": "reaction energy to the lowest product found", "definition": "The same equation's energy, to the lowest product found, which DFT relaxed from a form that this or a like step had reached. This case's series take this value. In it Si4 is bonded to Si15, Si3 and Si31; Al145 is bonded to Si20, Ge32 and Si3.", "eV": {"r²SCAN+rVV10": -0.07, "HSE06-D3(BJ)": -0.09, "rev-vdW-DF2": 0.04, "RPBE": 0.02}, "agreement": "The slab's 3 methods with dispersion disagree on the sign, and span 0.13 eV."}], "rate_constants": {"about": "log₁₀ of rates in s⁻¹ over one saddle at one site, by harmonic transition-state theory. Each takes its method's energies, and r²SCAN+rVV10's quantum vibrations of the atoms that the zero-point terms cover, with those under 50 cm⁻¹ raised to that. The spread is that of the methods with dispersion. It isn't the whole error, since tunnelling, other paths, anharmonic motion and the other atoms' entropy are left out. None is given where a barrier is too low for the theory, or from a molecule that the method binds by under 3kT. They haven't been checked against measurements, and aren't rates of growth or etching.", "tables": [{"of": "From the surface before the step over saddle 6.", "rates": [{"celsius": 400, "log10_per_second": {"r²SCAN+rVV10": 2.6, "HSE06-D3(BJ)": 3.5, "rev-vdW-DF2": 3.6, "RPBE": 3.2}, "spread_in_decades": 1.0}, {"celsius": 600, "log10_per_second": {"r²SCAN+rVV10": 5.0, "HSE06-D3(BJ)": 5.6, "rev-vdW-DF2": 5.7, "RPBE": 5.4}, "spread_in_decades": 0.7}, {"celsius": 800, "log10_per_second": {"r²SCAN+rVV10": 6.4, "HSE06-D3(BJ)": 7.0, "rev-vdW-DF2": 7.0, "RPBE": 6.8}, "spread_in_decades": 0.6}, {"celsius": 1000, "log10_per_second": {"r²SCAN+rVV10": 7.5, "HSE06-D3(BJ)": 7.9, "rev-vdW-DF2": 8.0, "RPBE": 7.8}, "spread_in_decades": 0.5}]}, {"of": "Backwards from the path's end over saddle 6.", "rates": [{"celsius": 400, "log10_per_second": {"r²SCAN+rVV10": 4.7, "HSE06-D3(BJ)": 5.4, "rev-vdW-DF2": 6.0, "RPBE": 5.4}, "spread_in_decades": 1.3}, {"celsius": 600, "log10_per_second": {"r²SCAN+rVV10": 6.6, "HSE06-D3(BJ)": 7.1, "rev-vdW-DF2": 7.6, "RPBE": 7.2}, "spread_in_decades": 1.0}, {"celsius": 800, "log10_per_second": {"r²SCAN+rVV10": 7.8, "HSE06-D3(BJ)": 8.2, "rev-vdW-DF2": 8.6, "RPBE": 8.2}, "spread_in_decades": 0.8}, {"celsius": 1000, "log10_per_second": {"r²SCAN+rVV10": 8.6, "HSE06-D3(BJ)": 8.9, "rev-vdW-DF2": 9.3, "RPBE": 9.0}, "spread_in_decades": 0.7}]}]}, "notes": ["HSE06-D3(BJ)'s values are less sure, since the program warned of the surface before the step, saddle 1, saddle 2, saddle 3, saddle 4, saddle 5, saddle 6 and the path's end (dispersion reference change)."], "states": {"about": "All of these are r²SCAN+rVV10's, unless a key names another method. An atom's number is its place in the cell, and a bonded neighbour is any atom within about 1.3 times the sum of the covalent radii, which at a saddle can be a mere contact. Energies count from the surface before the step, with any arriving gas far away. An imaginary wavenumber is from DFT's curvature along a direction that the optimiser's model gave, so its size is a lower limit. Bader's charges are left out where their basins were doubtful, and on a slab with covalent bonds between like atoms, where their signs can mislead. Löwdin's are on another scale, and are too positive by the electrons that their orbitals miss, as their mean shows. Atoms' moments are Hirshfeld's. A slab's gap and edges are those of the whole thin slab at its k-points, surface states and underside included, so they aren't the material's own. Those points omit Γ, so they can overstate even the slab's gap, and serve only to compare states. The dipole is the whole cell's, and is positive where its positive end is on top.", "in_order": [{"state": "the surface before the step", "is": "a minimum", "energy_eV": 0.0, "bonded_neighbours_Å": {"Si4": "Si3 2.38, Si20 2.39, Ge32 2.40, Al145 2.46", "Al145": "Si8 2.44, Si4 2.46, Si20 2.76"}, "loewdin_charges_e": {"Si4": 0.01, "Al145": 0.34, "mean of all atoms": 0.04}, "moments_muB": {"cell": 1.0, "Si3": 0.57}, "gap_eV": {"r²SCAN+rVV10": 0.56, "HSE06-D3(BJ)": 0.9}, "band_edges_from_the_vacuum_eV": {"r²SCAN+rVV10": {"highest_filled": -5.02, "lowest_empty": -4.46}, "HSE06-D3(BJ)": {"highest_filled": -5.13, "lowest_empty": -4.23}}, "dipole_e_Å": -0.07}, {"state": "the path's start", "is": "a minimum", "energy_eV": 0.0}, {"state": "saddle 1", "is": "a saddle", "energy_eV": 0.5, "imaginary_wavenumber_per_cm": 125, "bonded_neighbours_Å": {"Si4": "Si20 2.37, Si3 2.48, Ge32 2.41, Al145 2.50", "Al145": "Si4 2.50, Si3 2.63, Si8 2.79, Ge7 2.71"}, "loewdin_charges_e": {"Si4": -0.07, "Al145": 0.29, "mean of all atoms": 0.04}, "moments_muB": {"cell": 1.0, "Si8": 0.29, "Si3": 0.26}, "gap_eV": {"r²SCAN+rVV10": 0.5, "HSE06-D3(BJ)": 0.75}, "dipole_e_Å": -0.12, "other_bonds_since_the_reactants": "Si3–Al145 and Ge7–Al145 formed"}, {"state": "intermediate 1", "is": "a minimum", "energy_eV": 0.34, "other_bonds_since_the_reactants": "Si3–Al145 and Ge7–Al145 formed, and Si8–Al145 and Si20–Al145 parted"}, {"state": "saddle 2", "is": "a saddle", "energy_eV": 1.05, "imaginary_wavenumber_per_cm": 144, "bonded_neighbours_Å": {"Si4": "Si20 2.34, Ge32 2.46, Al145 2.50", "Al145": "Si3 2.38, Si4 2.50, Ge7 2.61, Ge19 2.79"}, "loewdin_charges_e": {"Si4": -0.06, "Al145": 0.31, "mean of all atoms": 0.04}, "moments_muB": {"cell": 1.0, "Si3": 0.39, "Si8": 0.13}, "gap_eV": {"r²SCAN+rVV10": 0.26, "HSE06-D3(BJ)": 0.48}, "dipole_e_Å": -0.17, "other_bonds_since_the_reactants": "Si3–Al145, Ge7–Al145 and Ge19–Al145 formed, and Si3–Si4 and Si8–Al145 parted"}, {"state": "intermediate 2", "is": "a minimum", "energy_eV": 1.0, "other_bonds_since_the_reactants": "Si3–Al145, Ge7–Al145 and Ge19–Al145 formed, and Si3–Si4 and Si8–Al145 parted"}, {"state": "saddle 3", "is": "a saddle", "energy_eV": 1.03, "imaginary_wavenumber_per_cm": 64, "bonded_neighbours_Å": {"Si4": "Si20 2.37, Al145 2.42, Ge32 2.47", "Al145": "Si3 2.35, Si4 2.42, Ge19 2.82"}, "loewdin_charges_e": {"Si4": -0.12, "Al145": 0.39, "mean of all atoms": 0.04}, "moments_muB": {"cell": 1.0, "Si3": 0.38, "Si4": 0.17}, "gap_eV": {"r²SCAN+rVV10": 0.52, "HSE06-D3(BJ)": 0.79}, "dipole_e_Å": -0.21, "other_bonds_since_the_reactants": "Si3–Al145 and Ge19–Al145 formed, and Si3–Si4 and Si8–Al145 parted"}, {"state": "intermediate 3", "is": "a minimum", "energy_eV": 0.89, "other_bonds_since_the_reactants": "Si3–Al145, Ge19–Al145, Si31–Al145 and Ge32–Al145 formed, and Si3–Si4 and Si8–Al145 parted"}, {"state": "saddle 4", "is": "a saddle", "energy_eV": 0.93, "imaginary_wavenumber_per_cm": 140, "bonded_neighbours_Å": {"Si4": "Si20 2.39, Al145 2.40, Ge32 2.44", "Al145": "Si3 2.34, Si4 2.40, Si31 2.90, Ge19 2.87"}, "loewdin_charges_e": {"Si4": -0.12, "Al145": 0.39, "mean of all atoms": 0.04}, "moments_muB": {"cell": 1.0, "Si15": 0.2, "Si4": 0.15, "Si3": 0.12}, "gap_eV": {"r²SCAN+rVV10": 0.14, "HSE06-D3(BJ)": 0.29}, "dipole_e_Å": -0.26, "other_bonds_since_the_reactants": "Si3–Al145, Ge19–Al145 and Si31–Al145 formed, and Si3–Si4 and Si8–Al145 parted"}, {"state": "intermediate 4", "is": "a minimum", "energy_eV": 0.84, "other_bonds_since_the_reactants": "Si3–Al145 and Ge19–Al145 formed, and Si3–Si4 and Si8–Al145 parted"}, {"state": "saddle 5", "is": "a saddle", "energy_eV": 0.96, "imaginary_wavenumber_per_cm": 116, "bonded_neighbours_Å": {"Si4": "Al145 2.35, Si20 2.41, Ge32 2.50", "Al145": "Si4 2.35, Si3 2.36, Ge32 3.04"}, "loewdin_charges_e": {"Si4": -0.12, "Al145": 0.41, "mean of all atoms": 0.04}, "moments_muB": {"cell": 1.0, "Si3": 0.32, "Si15": 0.17}, "gap_eV": {"r²SCAN+rVV10": 0.24, "HSE06-D3(BJ)": 0.43}, "dipole_e_Å": -0.19, "other_bonds_since_the_reactants": "Si3–Al145 and Ge32–Al145 formed, and Si3–Si4 and Si8–Al145 parted"}, {"state": "intermediate 5", "is": "a minimum", "energy_eV": 0.94, "other_bonds_since_the_reactants": "Si3–Al145 and Ge32–Al145 formed, and Si3–Si4 and Si8–Al145 parted"}, {"state": "saddle 6", "is": "a saddle", "energy_eV": 1.37, "imaginary_wavenumber_per_cm": 51, "bonded_neighbours_Å": {"Si4": "Al145 2.36, Si20 2.38", "Al145": "Si4 2.36, Si3 2.43, Si20 2.80, Ge32 2.52"}, "loewdin_charges_e": {"Si4": 0.04, "Al145": 0.21, "mean of all atoms": 0.04}, "moments_muB": {"cell": 1.0, "Si3": 0.57}, "gap_eV": {"r²SCAN+rVV10": 0.39, "HSE06-D3(BJ)": 0.71}, "dipole_e_Å": -0.22, "other_bonds_since_the_reactants": "Si3–Al145 and Ge32–Al145 formed, and Si3–Si4, Si4–Ge32 and Si8–Al145 parted"}, {"state": "the path's end", "is": "a minimum", "energy_eV": 0.27, "bonded_neighbours_Å": {"Si4": "Si8 2.34, Si20 2.47, Al145 2.44", "Al145": "Si4 2.44, Si3 2.45, Si20 2.53, Ge32 2.46"}, "loewdin_charges_e": {"Si4": 0.04, "Al145": 0.19, "mean of all atoms": 0.04}, "moments_muB": {"cell": 1.0, "Si4": 0.48}, "gap_eV": {"r²SCAN+rVV10": 0.64, "HSE06-D3(BJ)": 1.0}, "dipole_e_Å": -0.19, "other_bonds_since_the_reactants": "Si3–Al145, Si4–Si8 and Ge32–Al145 formed, and Si3–Si4, Si4–Ge32 and Si8–Al145 parted"}]}, "structures": {"about": "Positions in Å of the reacting groups and the atoms that hold them, with the vacuum along +z. The slab is periodic in its plane, so two bonded atoms may be printed a cell apart. The minima and saddles are r²SCAN+rVV10's.", "the path's start": "Si3 8.36 -0.01 15.02; Si4 10.74 0.08 15.04; Ge7 8.29 3.80 15.70; Si8 10.75 3.82 15.03; Ge19 7.75 2.04 14.01; Si20 11.37 1.96 13.70; Si31 7.82 -2.02 13.94; Ge32 11.48 -1.90 13.92; Al145 11.44 1.97 16.46", "saddle 1": "Si3 8.50 0.05 14.96; Si4 10.97 0.04 15.23; Ge7 8.29 3.78 15.57; Si8 10.71 3.73 14.94; Ge19 7.77 2.01 13.87; Si20 11.44 1.85 13.78; Si31 7.82 -1.99 14.00; Ge32 11.49 -1.91 13.91; Al145 9.71 1.72 16.60", "saddle 2": "Si3 7.53 -0.09 15.29; Si4 11.48 0.27 15.51; Ge7 8.45 3.66 15.53; Si8 10.68 3.86 14.65; Ge19 7.80 1.85 13.86; Si20 11.53 1.89 13.81; Si31 7.74 -2.01 13.98; Ge32 11.41 -1.71 14.04; Al145 9.28 1.27 16.16", "saddle 3": "Si3 7.25 -0.11 15.33; Si4 11.74 0.23 15.52; Ge7 8.38 3.65 15.64; Si8 10.60 3.88 14.67; Ge19 7.77 1.86 13.94; Si20 11.50 1.89 13.84; Si31 7.73 -1.99 13.97; Ge32 11.44 -1.70 14.02; Al145 9.39 0.68 15.92", "saddle 4": "Si3 6.99 -0.06 15.44; Si4 11.72 0.10 15.53; Ge7 8.29 3.77 15.63; Si8 10.55 3.83 14.71; Ge19 7.74 1.88 14.04; Si20 11.48 1.84 13.92; Si31 7.74 -1.85 13.98; Ge32 11.52 -1.76 13.96; Al145 9.32 0.01 15.54", "saddle 5": "Si3 7.44 -0.07 15.39; Si4 12.11 0.15 15.53; Ge7 8.31 3.76 15.64; Si8 10.56 3.84 14.72; Ge19 7.76 1.90 14.03; Si20 11.51 1.84 13.93; Si31 7.69 -1.91 13.95; Ge32 11.52 -1.72 13.98; Al145 9.77 0.03 15.76", "saddle 6": "Si3 8.01 -0.11 15.17; Si4 12.37 1.18 15.95; Ge7 8.32 3.80 15.65; Si8 10.55 3.96 14.70; Ge19 7.75 1.95 14.03; Si20 11.53 2.00 13.88; Si31 7.73 -2.04 13.91; Ge32 11.46 -1.82 13.95; Al145 10.43 -0.06 15.42", "the path's end": "Si3 8.39 0.01 14.73; Si4 11.83 2.10 16.19; Ge7 8.29 3.87 15.69; Si8 10.74 3.85 15.09; Ge19 7.65 2.10 14.04; Si20 11.50 2.08 13.74; Si31 7.75 -2.05 13.92; Ge32 11.55 -1.88 13.98; Al145 10.80 0.13 15.18"}, "notes_on_the_results": {"doubts": ["The program warned of the lowest product in HSE06-D3(BJ) (dispersion reference change)."]}, "run_times": ["relaxations with the learned potential PET-MAD and D3(BJ), 5 runs (145 atoms): 61 to 725 s each on 8 vCPUs (AMD EPYC).", "r²SCAN+rVV10 relaxation in our DFT code, with the learned potential PET-MAD choosing the steps, 11 runs (145 atoms): 210 to 1,001 s each on 16 vCPUs (AMD EPYC, AMD EPYC 9755, Intel Xeon).", "r²SCAN+rVV10 single point in our DFT code, with a search for lower electronic states, 24 runs (145 atoms): 149 to 390 s each on 16 vCPUs (AMD EPYC, AMD EPYC 9755, Intel Xeon, Intel Xeon Platinum 8488C).", "search for the step's paths with the learned potential PET-MAD and D3(BJ) (145 atoms): 6,191 s on 16 vCPUs (AMD EPYC).", "r²SCAN+rVV10 search for saddles and their ends in our DFT code, with the learned potential PET-MAD choosing the steps (145 atoms): 21,598 s on 16 vCPUs (AMD EPYC).", "rev-vdW-DF2 single point in our DFT code, with a search for lower electronic states, 2 runs (145 atoms): 235 to 386 s each on 16 vCPUs (AMD EPYC 9755, Intel Xeon).", "RPBE single point in our DFT code, with a search for lower electronic states, 2 runs (145 atoms): 105 to 243 s each on 16 vCPUs (AMD EPYC, AMD EPYC 9755).", "HSE06-D3(BJ) single point in our DFT code, with a search for lower electronic states (145 atoms): 23 s on one H100.", "HSE06-D3(BJ) single point in our DFT code, with a search for lower electronic states (145 atoms): 21 s on one H200.", "rev-vdW-DF2 single points on 7 structures in our DFT code, with a search for lower electronic states (145 atoms): 862 s on 16 vCPUs (AMD EPYC).", "RPBE single points on 7 structures in our DFT code, with a search for lower electronic states (145 atoms): 859 s on 16 vCPUs (AMD EPYC).", "HSE06-D3(BJ) single points on 7 structures in our DFT code, with a search for lower electronic states (145 atoms): 166 s on one H200.", "r²SCAN+rVV10 force constants by finite differences in our DFT code, 8 runs (145 atoms): 843 to 1,391 s each on 16 vCPUs (AMD EPYC)."]}